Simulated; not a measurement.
{"formula": "MnBr2·2H2O", "space_group": "C2/m", "property": "magnetic ground state among collinear orders", "method": {"name": "r²SCAN+U+rVV10 (U = 1.7 eV on Mn)", "program": "dft", "known_error": "On oxides and halides with a U in our tests, it told rightly whether a magnet has a net moment or is an antiferromagnet in 158 of 184, missed measured ordered moments by 0.3 μB on average, and gave an order to 10 of 11 that really have none. Its competing phases and elements may have used one too. Put on one zero, their energies agreed within 0.13 meV per atom in nine of ten, but about one magnetic run in fifty ended in another state."}, "notes": ["The moments are spins alone, and a site's is that within a sphere whose radius is about 0.4 of its atom's shortest bond.", "In our tests on oxides of divalent Mn or Ni, the gap in r²SCAN with a U was mostly too narrow, by up to 1.8 eV."], "caution": "Some of these results are doubtful; see the notes after them.", "values": {"magnetic_order": "antiferromagnetic", "kind_of_order_is_decided_in_this_method": true, "net_moment_μB_per_formula_unit": 0.0, "site_moments_μB": {"Mn": [4.2, -4.2], "Br": [0.03, -0.03, 0.0]}, "list_of_orders": [{"order": "the ground state's order (spins opposed in half of the Mn–Mn pairs at 3.86 Å and half at 5.84 Å)", "energy_meV_per_magnetic_atom": -3.1}, {"order": "spins opposed in all of the Mn–Mn pairs at 3.86 Å and none at 5.84 Å", "energy_meV_per_magnetic_atom": -2.9}, {"order": "spins opposed in all of the Mn–Mn pairs at 3.86 Å and half at 5.84 Å", "energy_meV_per_magnetic_atom": -2.4}, {"order": "spins opposed in none of the Mn–Mn pairs at 3.86 Å and all at 5.84 Å", "energy_meV_per_magnetic_atom": -1.7}, {"order": "parallel spins", "energy_meV_per_magnetic_atom": 0}]}, "structure": {"cell": {"a": 7.644, "b": 8.841, "c": 3.861, "beta": 97.43}, "sites": [["Mn", "2a", 0, 0, 0], ["O", "4g", 0, 0.2399, 0], ["H", "8j", 0.0784, 0.3053, 0.1524], ["Br", "4i", 0.2505, 0, 0.5514]], "relaxed_in": "r²SCAN+U+rVV10 (U = 1.7 eV on Mn)", "starting_structure": "a calculated one from the Materials Project"}, "ground_state": {"method": "r²SCAN+U+rVV10", "program": "dft", "energy_above_hull_meV_per_atom": 0}, "notes_on_the_results": {"notes": ["By their coarse meshes of k-points, the list's energies can be several meV off.", "Spins are opposed in half of the Mn–Mn pairs at 3.86 Å.", "This is the lowest state found from seven collinear starts. The list's distances and energies, per Mn, are from rougher runs with fewer k-points, on the structure relaxed from parallel spins. With the two compared states relaxed and with the full k-points, this state lies 3.1 meV per Mn below parallel spins. The list leaves out further states, from −1.6 up."]}}